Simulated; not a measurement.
{"formula": "TlNiInF6", "space_group": "P312", "property": "band gap", "method": {"name": "HSE06, without phonons or spin–orbit coupling, but for the values that name the coupling", "program": "dft", "known_error": "In our tests on 44 magnetic insulators of 3d metals, HSE06 missed the measured gap, mostly an edge of absorption, by 0.7 eV on average, and was usually too wide."}, "notes": ["The least direct gap is taken within one spin.", "HSE06's band edges were sought on its k-mesh, at points where the ground state's bands lie at or near their edges, and where its own levels pointed to a narrower gap. So a place that symmetry doesn't fix is usually taken from those bands, and is only rough.", "Excitations within a partly filled d shell can absorb light far below this gap.", "That is with the moments along c, and is only an estimate, since a magnet's band edges may be other states in the two methods.", "Coordinates of k are in the reciprocal axes of the conventional cell.", "The remaining notes are on the crystal's structure and ground state.", "r²SCAN+U can choose the wrong magnetic order, or give one to a crystal that really has none."], "caution": "The crystal's structure or ground state is in some doubt; see the notes after the results.", "values": {"band_gap_eV": 5.09, "gap_type": "indirect", "valence_top_at": "near k = (0.66, −0.33, 0.24)", "conduction_bottom_at": "A", "least_direct_gap_eV": 5.46, "least_direct_gap_at": "A", "band_gap_with_spin_orbit_eV": 5.03, "sizes_of_the_largest_moments_within_atomic_spheres_μB": {"Ni": 1.76}}, "structure": {"cell": {"a": 5.483, "c": 5.988}, "sites": [["Tl", "1a", 0, 0, 0], ["Ni", "1d", "1/3", "2/3", 0.5], ["In", "1f", "2/3", "1/3", 0.5], ["F", "6l", 0.0097, 0.3803, 0.6863]], "relaxed_in": "r²SCAN+U (U = 2.4 eV on Ni)", "starting_structure": "a calculated one from the Alexandria database"}, "ground_state": {"method": "r²SCAN+U", "program": "dft", "energy_above_hull_meV_per_atom": 33, "band_gap_eV": 4.22, "band_gap_with_spin_orbit_eV": 4.16, "magnetic_order": "ferromagnetic", "kind_of_order_is_decided_in_this_method": false}, "notes_on_the_results": {"notes": ["Both edges belong to the majority spin.", "The gap with spin–orbit coupling is HSE06's, less the 0.06 eV that the coupling takes from the gap in r²SCAN+U on this structure.", "The remaining notes are on the crystal's structure and ground state.", "The magnetic order is undecided, since the lowest states are too close to rank with confidence.", "The gap depends on the order: in r²SCAN+U and on the same k-points, another state, with opposed spins and no net moment, has a gap that is 0.13 eV wider."]}, "run_times": {"this_property": ["HSE06 single point with band energies (9 atoms, 4×4×4 k-mesh, bands at 3 k-points, spin-polarised): 72 s on 16 vCPUs (Intel Xeon)."]}}